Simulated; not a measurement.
{"series": "Be on Zn in ZnO", "what_changes": "the dopant's concentration, and with it the shape of its ordered array", "about": "These values are gathered from the members' own records, and the series may have further members that aren't given here. A pair of members is compared in the methods that have both. The methods disagree on it if two put it in opposite orders, each by more than any stated margin, and it's otherwise too close to tell if one is within that margin. Signs are counted likewise. A percentage is null where the mean size is within the margin. Agreement between methods doesn't show that they're right.", "quantities": [{"quantity": "free electrons for each dopant, with holes negative", "methods_and_checks": ["Plane-wave PAW calculations in VASP 6.6.1 (our patched build) of ordered supercells with the undoped lattice, on r²SCAN's structures (with rVV10 in a layered host), with no spin–orbit coupling. Our own script unfolds their bands onto the host's."], "members": [{"member": "1.39% of the Zn sites (5.9×10²⁰ cm⁻³)", "r²SCAN": 0.0, "TASK": 0.0, "LAK": 0.0}, {"member": "2.78% of the Zn sites (1.2×10²¹ cm⁻³)", "HSE06": 0.0, "r²SCAN": 0.0, "TASK": 0.0, "LAK": 0.0}, {"member": "6.25% of the Zn sites (2.6×10²¹ cm⁻³)", "HSE06": 0.0, "r²SCAN": 0.0, "TASK": 0.0, "LAK": 0.0}], "agreement": {"margin": 0.15, "all methods": {"on_each_member's_sign": {"agree": 0, "disagree": 0, "too_close_to_tell": 3}, "on_each_pair's_order": {"agree": 0, "disagree": 0, "too_close_to_tell": 3}}, "TASK against r²SCAN": {"on_each_member's_sign": {"agree": 0, "disagree": 0, "too_close_to_tell": 3}, "on_each_pair's_order": {"agree": 0, "disagree": 0, "too_close_to_tell": 3}, "mean_difference": 0.0, "mean_absolute_difference_as_percent_of_the_mean_size": null, "mean_absolute_difference_in_changes_between_members_as_percent_of_their_mean_size": null}, "LAK against r²SCAN": {"on_each_member's_sign": {"agree": 0, "disagree": 0, "too_close_to_tell": 3}, "on_each_pair's_order": {"agree": 0, "disagree": 0, "too_close_to_tell": 3}, "mean_difference": 0.0, "mean_absolute_difference_as_percent_of_the_mean_size": null, "mean_absolute_difference_in_changes_between_members_as_percent_of_their_mean_size": null}, "HSE06 against r²SCAN": {"on_each_member's_sign": {"agree": 0, "disagree": 0, "too_close_to_tell": 2}, "on_each_pair's_order": {"agree": 0, "disagree": 0, "too_close_to_tell": 1}, "mean_difference": 0.0, "mean_absolute_difference_as_percent_of_the_mean_size": null, "mean_absolute_difference_in_changes_between_members_as_percent_of_their_mean_size": null}}}, {"quantity": "the gap between the cell's own filled and empty bands, at the undoped lattice, in eV", "methods_and_checks": ["Plane-wave PAW calculations in VASP 6.6.1 (our patched build) of ordered supercells with the undoped lattice, on r²SCAN's structures (with rVV10 in a layered host), with no spin–orbit coupling. Our own script unfolds their bands onto the host's. It's over the k-points that were run, and counts the dopant's own bands. It's negative where they overlap, and isn't given where the carriers are clearly free or a band is partly filled."], "members": [{"member": "1.39% of the Zn sites (5.9×10²⁰ cm⁻³)", "r²SCAN": 1.258, "TASK": 2.094, "LAK": 1.487}, {"member": "2.78% of the Zn sites (1.2×10²¹ cm⁻³)", "HSE06": 2.558, "r²SCAN": 1.289, "TASK": 2.128, "LAK": 1.516}, {"member": "6.25% of the Zn sites (2.6×10²¹ cm⁻³)", "HSE06": 2.603, "r²SCAN": 1.349, "TASK": 2.187, "LAK": 1.569}], "agreement": {"margin": 0.01, "all methods": {"on_each_member's_sign": {"agree": 3, "disagree": 0}, "on_each_pair's_order": {"agree": 3, "disagree": 0}}, "TASK against r²SCAN": {"on_each_member's_sign": {"agree": 3, "disagree": 0}, "on_each_pair's_order": {"agree": 3, "disagree": 0}, "mean_difference": 0.838, "mean_absolute_difference_as_percent_of_the_mean_size": 64.5, "mean_absolute_difference_in_changes_between_members_as_percent_of_their_mean_size": 3.3}, "LAK against r²SCAN": {"on_each_member's_sign": {"agree": 3, "disagree": 0}, "on_each_pair's_order": {"agree": 3, "disagree": 0}, "mean_difference": 0.225, "mean_absolute_difference_as_percent_of_the_mean_size": 17.4, "mean_absolute_difference_in_changes_between_members_as_percent_of_their_mean_size": 9.9}, "HSE06 against r²SCAN": {"on_each_member's_sign": {"agree": 2, "disagree": 0}, "on_each_pair's_order": {"agree": 1, "disagree": 0}, "mean_difference": 1.26, "mean_absolute_difference_as_percent_of_the_mean_size": 95.6, "mean_absolute_difference_in_changes_between_members_as_percent_of_their_mean_size": 25.0}}}, {"quantity": "the change in the gap between the host's band edges, at the undoped lattice, in eV", "methods_and_checks": ["Plane-wave PAW calculations in VASP 6.6.1 (our patched build) of ordered supercells with the undoped lattice, on r²SCAN's structures (with rVV10 in a layered host), with no spin–orbit coupling. Our own script unfolds their bands onto the host's. None of these functionals has the carriers' dynamical screening, which narrows a real doped crystal's gap, and only the hybrid has part of their exchange. The gap's narrowing by carriers missed our check: for Si in β-Ga₂O₃ and Zn in GaAs, HSE06 gave only about 12% of that inferred from measurements, and the meta-GGAs about 5%. For 11 isovalent dopants in tetrahedral hosts and In₂O₃, HSE06's change of gap, with the lattice free, always had the measured sign, and a median error of 0.02 eV, or 18% (15 to 34% in the meta-GGAs). It missed our check on the differences between one host's dopants. The array's shape matters. For 147 dopants in two shapes of cell, scaled to one concentration, r²SCAN's change of gap differed by a median of 0.012 eV (28% of it), and for one in ten by over 0.04 eV, or more than its own size. The edges are the host's own, at Γ and at Γ, and each is the mean of any states that the dopant splits, at one k-point of the cell. Its own states, a split-off one or another valley may lie further into the gap."], "members": [{"member": "1.39% of the Zn sites (5.9×10²⁰ cm⁻³)", "r²SCAN": 0.032, "TASK": 0.035, "LAK": 0.03}, {"member": "2.78% of the Zn sites (1.2×10²¹ cm⁻³)", "HSE06": 0.043, "r²SCAN": 0.057, "TASK": 0.059, "LAK": 0.052}, {"member": "6.25% of the Zn sites (2.6×10²¹ cm⁻³)", "HSE06": 0.089, "r²SCAN": 0.116, "TASK": 0.12, "LAK": 0.105}], "agreement": {"margin": 0.01, "all methods": {"on_each_member's_sign": {"agree": 3, "disagree": 0}, "on_each_pair's_order": {"agree": 3, "disagree": 0}}, "TASK against r²SCAN": {"on_each_member's_sign": {"agree": 3, "disagree": 0}, "on_each_pair's_order": {"agree": 3, "disagree": 0}, "mean_difference": 0.003, "mean_absolute_difference_as_percent_of_the_mean_size": 4.4, "mean_absolute_difference_in_changes_between_members_as_percent_of_their_mean_size": 2.4}, "LAK against r²SCAN": {"on_each_member's_sign": {"agree": 3, "disagree": 0}, "on_each_pair's_order": {"agree": 3, "disagree": 0}, "mean_difference": -0.006, "mean_absolute_difference_as_percent_of_the_mean_size": 8.8, "mean_absolute_difference_in_changes_between_members_as_percent_of_their_mean_size": 10.7}, "HSE06 against r²SCAN": {"on_each_member's_sign": {"agree": 2, "disagree": 0}, "on_each_pair's_order": {"agree": 1, "disagree": 0}, "mean_difference": -0.0205, "mean_absolute_difference_as_percent_of_the_mean_size": 23.7, "mean_absolute_difference_in_changes_between_members_as_percent_of_their_mean_size": 22.0}}}, {"quantity": "the change in the gap once the lattice is free, in eV", "methods_and_checks": ["Plane-wave PAW calculations in VASP 6.6.1 (our patched build) of ordered supercells with the undoped lattice, on r²SCAN's structures (with rVV10 in a layered host), with no spin–orbit coupling. Our own script unfolds their bands onto the host's. None of these functionals has the carriers' dynamical screening, which narrows a real doped crystal's gap, and only the hybrid has part of their exchange. The gap's narrowing by carriers missed our check: for Si in β-Ga₂O₃ and Zn in GaAs, HSE06 gave only about 12% of that inferred from measurements, and the meta-GGAs about 5%. For 11 isovalent dopants in tetrahedral hosts and In₂O₃, HSE06's change of gap, with the lattice free, always had the measured sign, and a median error of 0.02 eV, or 18% (15 to 34% in the meta-GGAs). It missed our check on the differences between one host's dopants. The array's shape matters. For 147 dopants in two shapes of cell, scaled to one concentration, r²SCAN's change of gap differed by a median of 0.012 eV (28% of it), and for one in ten by over 0.04 eV, or more than its own size. The edges are the host's own, at Γ and at Γ, and each is the mean of any states that the dopant splits, at one k-point of the cell. Its own states, a split-off one or another valley may lie further into the gap. To that is added the undoped host's change of gap, in r²SCAN, under the strain that would free the doped cell."], "members": [{"member": "1.39% of the Zn sites (5.9×10²⁰ cm⁻³)", "r²SCAN": 0.042, "TASK": 0.045, "LAK": 0.041}, {"member": "2.78% of the Zn sites (1.2×10²¹ cm⁻³)", "HSE06": 0.064, "r²SCAN": 0.078, "TASK": 0.08, "LAK": 0.073}, {"member": "6.25% of the Zn sites (2.6×10²¹ cm⁻³)", "HSE06": 0.132, "r²SCAN": 0.159, "TASK": 0.163, "LAK": 0.148}], "agreement": {"margin": 0.01, "all methods": {"on_each_member's_sign": {"agree": 3, "disagree": 0}, "on_each_pair's_order": {"agree": 3, "disagree": 0}}, "TASK against r²SCAN": {"on_each_member's_sign": {"agree": 3, "disagree": 0}, "on_each_pair's_order": {"agree": 3, "disagree": 0}, "mean_difference": 0.003, "mean_absolute_difference_as_percent_of_the_mean_size": 3.2, "mean_absolute_difference_in_changes_between_members_as_percent_of_their_mean_size": 1.7}, "LAK against r²SCAN": {"on_each_member's_sign": {"agree": 3, "disagree": 0}, "on_each_pair's_order": {"agree": 3, "disagree": 0}, "mean_difference": -0.00567, "mean_absolute_difference_as_percent_of_the_mean_size": 6.1, "mean_absolute_difference_in_changes_between_members_as_percent_of_their_mean_size": 8.5}, "HSE06 against r²SCAN": {"on_each_member's_sign": {"agree": 2, "disagree": 0}, "on_each_pair's_order": {"agree": 1, "disagree": 0}, "mean_difference": -0.0205, "mean_absolute_difference_as_percent_of_the_mean_size": 17.3, "mean_absolute_difference_in_changes_between_members_as_percent_of_their_mean_size": 16.0}}}, {"quantity": "the lattice's mean linear strain over the dopants' density, in Å³", "methods_and_checks": ["r²SCAN in VASP 6.6.1 (our patched build): the stress of an ordered supercell, relaxed at the undoped lattice, over the host's stiffness. Against measured lattices, for 17 dopants in Si, Ge, diamond, GaAs, GaSb and two oxides, the median error in the strain over the dopants' density was 0.25 Å³, or 9%, with every sign right, which passed our check. In those oxides, Nb's in SrTiO₃ was 1% too large, and Sn's in In₂O₃ 37% too small. It has no layered host."], "members": [{"member": "1.39% of the Zn sites (5.9×10²⁰ cm⁻³)", "r²SCAN": -4.12}, {"member": "2.78% of the Zn sites (1.2×10²¹ cm⁻³)", "r²SCAN": -3.99}, {"member": "6.25% of the Zn sites (2.6×10²¹ cm⁻³)", "r²SCAN": -3.73}]}]}